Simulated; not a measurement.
{"what": "the Cl 2p, Si 2p, Zr 3d and O 1s XPS lines at a defect", "defect": "a vacancy of O", "passivant": "Cl", "place": "0.3 Å into the orthorhombic Hf₀.₅Zr₀.₅O₂ from interface 1, orthorhombic Hf₀.₅Zr₀.₅O₂(100) under amorphous SiO₂", "stack": "orthorhombic Hf₀.₅Zr₀.₅O₂(100) on amorphous SiO₂", "series": ["XPS lines: the passivants of one O vacancy (at O233, a vacancy of O) in a stack of orthorhombic Hf₀.₅Zr₀.₅O₂(100) on amorphous SiO₂, by the passivant"], "model": "The clean cell has 261 atoms and is 11.3 × 11.3 Å in the plane. It repeats 13 Å of orthorhombic Hf₀.₅Zr₀.₅O₂ and 13 Å of amorphous SiO₂, with no vacuum. The periodic stack has 13 Å of orthorhombic Hf₀.₅Zr₀.₅O₂(100), at its own lattice, and 13 Å of amorphous SiO₂, with two abrupt interfaces and no hydrogen. The crystal's longest axis is normal to the interfaces, so it is polarised along them, and not across them. The glass was melted and quenched between the crystal's faces, with springs to keep the crystal whole, on the learned potential NEP89, and then annealed on the learned potential PET-MAD, while a restraint kept the layers from polarising along the normal. This one was chosen from 8 that r²SCAN relaxed, by their energies, gaps, built-in fields and odd coordinations. It was made with Hf, of which Zr then replaced half, in an ordered pattern. r²SCAN aged it by keeping whichever of 252 local disturbances lowered it, and relaxed its atoms and its period. It is one model of many possible local structures.", "method": "XPS binding energies by ΔSCF in VASP 6.6.1, with plane waves to 420 eV and PAW potentials, in the screened hybrid HSE06, the meta-GGA r²SCAN and the GGA PBEsol, each self-consistent. A binding energy is the total energy with one core electron taken from one atom, less the ground state's, with the atoms held. The valence electrons relax about the hole. The hole is spherical and has no spin, and the other core electrons are frozen, so there are no multiplets, spin–orbit splittings, satellites or widths. The structures were relaxed beforehand in our DFT code's HSE06. The runs have the one k-point (¼, ¼, ¼). The electron leaves the cell, and the hole's periodic images are removed by this study's own solution of Komsa and Pasquarello's model, with the layers' calculated optical permittivities. That leaves a lone hole at its nearest interface, with the thick layer on each side going on for ever, and with any layer of under 8.5 Å between them as it is. No layer has free carriers. The defect has the lowest form that a search found near its site, from starts that were built by rule or proposed by learned potentials. It's named as it was built, and its bonds show what it became. Only a few of the added and near atoms have a hole. Most near ones were picked for a bond to an added atom or for the largest change of their potential in our DFT code, so they aren't typical. Each charge has the spin that a search for lower electronic states found in our DFT code, and keeps it with the hole. Of the charges that stayed at the defect, those given are up to three that HSE06 has lowest as the Fermi level crosses the gap of orthorhombic Hf₀.₅Zr₀.₅O₂, with the one at its top, and the neutral one of a bare O vacancy. None under −4 was tried, and those over +4 only for some impurities and added protons. The defect's own images are removed by that model too, with static permittivities, and its cell is lined up with the clean stack at the far atoms. The PAW files are Cl_GW, Hf_sv_GW, O, Si_GW and Zr_sv. VASP's warning from BRMIX comes once, as a charged cell's run starts from neutral atoms' densities, and is harmless there. Where mixing didn't settle, a run went on by direct minimisation, and any error from FEXCP is that first try's.", "known_errors": "Against measurements, this study's HSE06 values (r²SCAN's at metals) were off on average by 0.32 eV (28.4%) in 55 shifts of atoms at interfaces or defects (with the right sign in 50 of the 51 of 0.3 eV or more), 0.33 eV (12.1%) in 16 shifts between layers (with the right sign in 16 of the 16 of 0.3 eV or more) and 0.42 eV (42% of a typical shift of 1 eV) in 38 lines counted from another element's or from a metal's Fermi level. Our marks are 25% with nine right signs in ten for each of the first two groups, and 0.5 eV for the third. By those, the first misses. Without GeO₂'s values, whose miss led us to change Ge's PAW file, the first group was 0.29 eV (26.6%) off, and the first misses. 49 more measured values have no calculated one. A measured peak's assignment to a bonding is itself often inferred, and some were measured on another shell, as Ga's and Ge's 3d. Of the shifts in the first two groups, Si's 36 were 0.20 eV (10.8%) off; O's 12 were 0.50 eV (32.1%) off. As a test of the frozen core, HSE06's shifts between gas molecules were set against all-electron ΔSCF in PySCF: Cl 2p was, on average over 2 shifts, 0.04 eV (4%) too large; Si 2p was, on average over 5 shifts, 0.26 eV (12%) too large; Zr 3d was, in one shift, 0.09 eV (4%) too large; O 1s was, on average over 15 shifts, 0.02 eV (1%) off. In r²SCAN, a cell of twice the area moved six shifts in three clean stacks by up to 0.04 eV (4% of a shift of 1 eV), and a 4 × 4 mesh of k-points by up to 0.01. A shift between two layers includes this model's interface dipole. Its error can only be judged from the band offsets, which have the functional's own error too. Over this study's defects the size checks average 0.02, 0.03 and 0.07 eV at charges 0, ±1 and ±2 (about 9, 3 and 6% of the initial-state changes), though far-reaching forms have none. At ±3 and ±4, where few have one, the correction for the defect's images averages 0.4 eV (25%). No higher charge has one, so those are the least sure. ", "notes": ["With the defect in charge −1, Si169 lies 1.8 Å from its own site in the clean stack; 6 bonds beyond the defect's own atoms have formed or broken, so the changes include a rearrangement of the stack.", "No value is given where it wasn't run, as r²SCAN's hole had drawn electrons into an empty level. That is so in HSE06 for Cl262 in charge +3.", "No value is given where the hole pulls an empty level under the filled ones, and draws electrons into it, which sudden photoemission need not do. That is so in r²SCAN and PBEsol for Cl262 in charge +3.", "A hole and its periodic images can pull an empty level under the filled ones, and the lowest state then has electrons in that level, which sudden photoemission need not put there. Where that happened or was likely, or the run didn't settle, the value is instead that of the state which direct minimisation reaches from the ground state's orbitals, with no empty bands, of which VASP warns. That is so in PBEsol for Zr44 in charge +3."], "conventions": "A shift is positive where the binding energy is higher, and counts from a layer's mean line in the clean stack: Si 2p from that of the amorphous SiO₂ and Zr 3d and O 1s from that of the orthorhombic Hf₀.₅Zr₀.₅O₂. A mean line is that of the layer's regular inner atoms, with their mean initial state and the mean screening of up to three of them. A shift's initial-state part is that of the core's Kohn–Sham level in the ground state, and its final-state part is the rest, which comes from how the hole is screened. Each binding energy is calculated as a difference from the same line in a gas, and put on an absolute scale by the measured Cl 2p₃/₂ at 207.22 eV in HCl (as given in Jolly, Lawrence Berkeley Laboratory report LBL-2565, 1974, on an old scale that is probably about 0.2 eV low), Si 2p at 107.3 eV in SiH₄ (as given in Ozaki, arXiv:1607.05544, 2016) and O 1s at 539.9 eV in H₂O (as given in Huang, J. Chem. Theory Comput., 20, 7990, 2024). A shift uses no measured value. The valence edge of orthorhombic Hf₀.₅Zr₀.₅O₂ is its bulk's, at the layer's middle in the clean stack, in each functional's own bands, and a crystal's includes spin–orbit coupling. Its distance from this cell's last filled level is our DFT code's, with r²SCAN's for PBEsol. A measurement from the Fermi level is higher by that level's height over the edge. An IAO charge is an atom's charge in our DFT code's intrinsic atomic orbitals, in HSE06, without the hole. Atoms keep their numbers in the clean stack. A depth counts from the plane that divides two layers, which an interface's own atoms can lie on either side of. Interface 1 is orthorhombic Hf₀.₅Zr₀.₅O₂(100) under amorphous SiO₂. Interface 2 is orthorhombic Hf₀.₅Zr₀.₅O₂(100) over amorphous SiO₂. Added atoms follow the last. A change is an atom's binding energy with the defect, less its own in the clean stack. Places in Å count from the defect's centre, with z across the layers.", "mean_lines_of_the_clean_stack": [{"line": "Zr 3d", "layer": "orthorhombic Hf₀.₅Zr₀.₅O₂", "inner_atoms": 15, "of_which_a_hole_counts_in_the_mean": 3, "shift_eV": "the zero", "Zr 3d binding energy from the valence edge of orthorhombic Hf₀.₅Zr₀.₅O₂, less that of gaseous ZrF₄ from the vacuum, eV": {"HSE06": -11.93, "r²SCAN": -11.14, "PBEsol": -10.85}, "standard_deviation_of_their_initial_state_shifts_in_PBEsol_eV": 0.07, "slope_of_the_layer's_initial_state_shifts_along_z_in_PBEsol_eV_per_nm": 0.14, "part of the line that is screening by the other layers, in the continuum model, eV": 0.05}, {"line": "O 1s", "layer": "orthorhombic Hf₀.₅Zr₀.₅O₂", "inner_atoms": 46, "of_which_a_hole_counts_in_the_mean": 3, "shift_eV": "the zero", "O 1s binding energy from the valence edge of orthorhombic Hf₀.₅Zr₀.₅O₂, eV": {"HSE06": 527.29, "r²SCAN": 527.99, "PBEsol": 528.4}, "standard_deviation_of_their_initial_state_shifts_in_PBEsol_eV": 0.2, "slope_of_the_layer's_initial_state_shifts_along_z_in_PBEsol_eV_per_nm": 0.14, "part of the line that is screening by the other layers, in the continuum model, eV": 0.05}, {"line": "Si 2p", "layer": "amorphous SiO₂", "inner_atoms": 22, "of_which_a_hole_counts_in_the_mean": 3, "shift_eV": "the zero", "Si 2p binding energy from the valence edge of orthorhombic Hf₀.₅Zr₀.₅O₂, eV": {"HSE06": 100.08, "r²SCAN": 100.8, "PBEsol": 100.9}, "standard_deviation_of_their_initial_state_shifts_in_PBEsol_eV": 0.19, "slope_of_the_layer's_initial_state_shifts_along_z_in_PBEsol_eV_per_nm": -0.28, "part of the line that is screening by the other layers, in the continuum model, eV": -0.11}, {"line": "O 1s", "layer": "amorphous SiO₂", "inner_atoms": 40, "of_which_a_hole_counts_in_the_mean": 3, "shift_eV": {"HSE06": 1.84, "r²SCAN": 1.93, "PBEsol": 1.84}, "O 1s binding energy from the valence edge of orthorhombic Hf₀.₅Zr₀.₅O₂, eV": {"HSE06": 529.13, "r²SCAN": 529.92, "PBEsol": 530.24}, "standard_deviation_of_their_initial_state_shifts_in_PBEsol_eV": 0.16, "slope_of_the_layer's_initial_state_shifts_along_z_in_PBEsol_eV_per_nm": -0.28, "part of the line that is screening by the other layers, in the continuum model, eV": -0.11}], "the_same_atoms_in_the_clean_stack": [{"atom": "Si169", "place": "0.4 Å into the amorphous SiO₂ from interface 1", "bonds_angstrom": {"O254": 1.568, "O233": 1.604, "O214": 1.607, "O242": 1.668}, "iao_charge": 1.77, "Si 2p shift, eV": {"HSE06": -0.09, "r²SCAN": -0.15, "PBEsol": -0.18}, "parts_of_PBEsol's_shift_eV": {"initial_state": 0.33, "final_state": -0.51}}, {"atom": "Zr44", "place": "1.5 Å into the orthorhombic Hf₀.₅Zr₀.₅O₂ from interface 1", "bonds_angstrom": {"O250": 2.019, "O97": 2.082, "O126": 2.084, "O103": 2.11, "O233": 2.195, "O119": 2.252, "O242": 2.482}, "iao_charge": 1.64, "Zr 3d shift, eV": {"HSE06": 0.32, "r²SCAN": 0.3, "PBEsol": 0.26}, "parts_of_PBEsol's_shift_eV": {"initial_state": 0.17, "final_state": 0.09}}, {"atom": "O242", "place": "0.3 Å into the amorphous SiO₂ from interface 1", "bonds_angstrom": {"Si169": 1.668, "Si154": 1.704, "Zr44": 2.482, "Hf50": 2.532}, "iao_charge": -0.88, "O 1s shift, eV": {"HSE06": 2.56, "r²SCAN": 2.57, "PBEsol": 2.43}, "parts_of_PBEsol's_shift_eV": {"initial_state": 1.43, "final_state": 1.0}}], "with_the_defect": [{"charge": "+3", "net_spin_moment_mu_B": 0, "Fermi levels at which our DFT code's HSE06 has it lowest of the charges that stayed at the defect, in eV over the valence edge of orthorhombic Hf₀.₅Zr₀.₅O₂ where that layer comes nearest, in a gap of 5.57 eV": [0.0, 0.88], "place": "0.5 Å into the amorphous SiO₂ from interface 1", "new_bonds_angstrom": {"Zr44–Cl262": 3.13, "Hf50–O92": 2.71, "O135–Si169": 1.62, "O225–Cl262": 1.67}, "broken_bonds_angstrom": {"Hf50–O135": 3.02}, "atoms_with_a_hole": [{"atom": "Cl262", "which": "added", "place": "0.5 Å into the amorphous SiO₂ from interface 1", "bonds_angstrom": {"O225": 1.666, "Zr44": 3.132}, "bond_angles_degrees": [105], "iao_charge": 0.39}, {"atom": "Si169", "which": "3.2 Å from the defect's centre", "place": "1.0 Å into the amorphous SiO₂ from interface 1", "bonds_angstrom": {"O254": 1.576, "O135": 1.616, "O214": 1.617, "O242": 1.694}, "iao_charge": 1.76, "Si 2p shift, eV": {"HSE06": 1.12, "r²SCAN": 1.02, "PBEsol": 0.92}, "parts_of_PBEsol's_shift_eV": {"initial_state": 1.44, "final_state": -0.52}, "change_eV": {"HSE06": 1.2, "r²SCAN": 1.17, "PBEsol": 1.1}, "parts_of_PBEsol's_change_eV": {"initial_state": 1.11, "final_state": -0.01}}, {"atom": "Zr44", "which": "bonded to the added Cl", "place": "1.5 Å into the orthorhombic Hf₀.₅Zr₀.₅O₂ from interface 1", "bonds_angstrom": {"O97": 1.989, "O250": 1.99, "O126": 2.054, "O103": 2.129, "O119": 2.201, "O242": 2.612, "Cl262": 3.132}, "iao_charge": 1.6, "Zr 3d shift, eV": {"HSE06": 1.06, "r²SCAN": 0.97, "PBEsol": 0.91}, "parts_of_PBEsol's_shift_eV": {"initial_state": 0.87, "final_state": 0.04}, "change_eV": {"HSE06": 0.74, "r²SCAN": 0.67, "PBEsol": 0.65}, "parts_of_PBEsol's_change_eV": {"initial_state": 0.7, "final_state": -0.05}}, {"atom": "O242", "which": "3.3 Å from the defect's centre", "place": "0.3 Å into the amorphous SiO₂ from interface 1", "bonds_angstrom": {"Si169": 1.694, "Si154": 1.737, "Hf50": 2.583, "Zr44": 2.612}, "iao_charge": -0.89, "O 1s shift, eV": {"HSE06": 3.18, "r²SCAN": 3.15, "PBEsol": 2.94}, "parts_of_PBEsol's_shift_eV": {"initial_state": 2.08, "final_state": 0.86}, "change_eV": {"HSE06": 0.62, "r²SCAN": 0.58, "PBEsol": 0.51}, "parts_of_PBEsol's_change_eV": {"initial_state": 0.64, "final_state": -0.13}}], "near_atoms_angstrom": {"Cl262": [0.0, 0.0, 0.0], "O225": [-0.47, -1.52, -0.51], "O254": [-0.09, 2.0, 1.37], "O235": [0.35, -0.34, 2.62], "Hf46": [-1.62, -0.3, -2.12], "Si177": [-1.16, -2.73, 0.6], "Si162": [-0.2, 1.16, 2.79], "Zr44": [2.26, 0.85, -2.0], "O103": [0.49, 0.49, -3.14], "Si169": [0.44, 3.18, 0.47], "O243": [-2.98, -0.98, -0.94], "O242": [1.92, 2.69, -0.18], "O126": [2.24, -1.18, -2.32], "O244": [0.18, -3.2, 1.29], "O250": [3.43, 0.38, -0.46], "O214": [-0.37, 3.35, -0.92], "O229": [2.63, -2.19, 0.72]}, "PBEsol's initial-state changes of the near atoms' lines, with no hole, eV": {"O225 1s": 3.9, "O254 1s": 1.36, "O235 1s": 0.75, "Hf46 4f": 0.54, "Si177 2p": 1.52, "Si162 2p": 0.87, "Zr44 3d": 0.7, "O103 1s": 0.77, "Si169 2p": 1.11, "O243 1s": 0.69, "O242 1s": 0.64, "O126 1s": 0.65, "O244 1s": 1.11, "O250 1s": 0.63, "O214 1s": 0.86, "O229 1s": 0.69}}, {"charge": "+1", "net_spin_moment_mu_B": 0, "Fermi levels at which our DFT code's HSE06 has it lowest of the charges that stayed at the defect, in eV over the valence edge of orthorhombic Hf₀.₅Zr₀.₅O₂ where that layer comes nearest, in a gap of 5.57 eV": [0.89, 4.55], "place": "0.1 Å into the amorphous SiO₂ from interface 1", "new_bonds_angstrom": {"Zr44–Cl262": 2.5, "Hf46–Cl262": 2.5, "O135–Si169": 1.63}, "broken_bonds_angstrom": {"Hf50–O135": 2.96}, "atoms_with_a_hole": [{"atom": "Cl262", "which": "added", "place": "0.1 Å into the amorphous SiO₂ from interface 1", "bonds_angstrom": {"Hf46": 2.498, "Zr44": 2.502}, "bond_angles_degrees": [104], "iao_charge": -0.26, "Cl 2p₃/₂ binding energy from the valence edge of orthorhombic Hf₀.₅Zr₀.₅O₂, eV": {"HSE06": 195.97, "r²SCAN": 196.63, "PBEsol": 196.93}}, {"atom": "Si169", "which": "2.9 Å from the defect's centre", "place": "1.0 Å into the amorphous SiO₂ from interface 1", "bonds_angstrom": {"O254": 1.564, "O214": 1.624, "O135": 1.632, "O242": 1.686}, "iao_charge": 1.75, "Si 2p shift, eV": {"HSE06": 0.45, "r²SCAN": 0.38, "PBEsol": 0.31}, "parts_of_PBEsol's_shift_eV": {"initial_state": 0.78, "final_state": -0.47}, "change_eV": {"HSE06": 0.53, "r²SCAN": 0.52, "PBEsol": 0.49}, "parts_of_PBEsol's_change_eV": {"initial_state": 0.45, "final_state": 0.04}}, {"atom": "Zr44", "which": "bonded to the added Cl", "place": "1.5 Å into the orthorhombic Hf₀.₅Zr₀.₅O₂ from interface 1", "bonds_angstrom": {"O250": 1.989, "O126": 2.059, "O97": 2.076, "O103": 2.104, "O119": 2.216, "Cl262": 2.502, "O242": 2.793}, "iao_charge": 1.56, "Zr 3d shift, eV": {"HSE06": 0.39, "r²SCAN": 0.36, "PBEsol": 0.3}, "parts_of_PBEsol's_shift_eV": {"initial_state": 0.26, "final_state": 0.04}, "change_eV": {"HSE06": 0.07, "r²SCAN": 0.06, "PBEsol": 0.04}, "parts_of_PBEsol's_change_eV": {"initial_state": 0.09, "final_state": -0.05}}, {"atom": "O242", "which": "2.8 Å from the defect's centre", "place": "0.4 Å into the amorphous SiO₂ from interface 1", "bonds_angstrom": {"Si169": 1.686, "Si154": 1.7, "Hf50": 2.521, "Zr44": 2.793}, "iao_charge": -0.9, "O 1s shift, eV": {"HSE06": 2.41, "r²SCAN": 2.42, "PBEsol": 2.26}, "parts_of_PBEsol's_shift_eV": {"initial_state": 1.3, "final_state": 0.96}, "change_eV": {"HSE06": -0.15, "r²SCAN": -0.16, "PBEsol": -0.17}, "parts_of_PBEsol's_change_eV": {"initial_state": -0.13, "final_state": -0.04}}], "near_atoms_angstrom": {"Cl262": [0.0, 0.0, 0.0], "Hf46": [-1.8, -1.0, -1.42], "Zr44": [1.95, 0.23, -1.55], "O225": [-0.87, -2.46, -0.19], "O254": [-0.48, 1.72, 2.01], "O242": [1.67, 2.25, 0.36], "Si169": [0.17, 2.7, 0.98], "O103": [0.38, -0.11, -2.9], "O214": [-0.63, 2.88, -0.43], "O235": [0.06, -0.86, 2.95], "O250": [3.18, -0.17, -0.04], "O121": [-2.42, 0.88, -1.89], "Si162": [-0.49, 0.62, 3.21], "O126": [2.02, -1.79, -1.92], "O119": [1.38, 2.16, -2.47], "O117": [-0.93, -2.3, -2.72], "O243": [-3.31, -1.6, -0.41]}, "PBEsol's initial-state changes of the near atoms' lines, with no hole, eV": {"Hf46 4f": 0.04, "Zr44 3d": 0.09, "O225 1s": 0.16, "O254 1s": 0.16, "O242 1s": -0.13, "Si169 2p": 0.45, "O103 1s": 0.14, "O214 1s": 0.31, "O235 1s": 0.15, "O250 1s": 0.21, "O121 1s": 0.25, "Si162 2p": 0.21, "O126 1s": 0.22, "O119 1s": 0.47, "O117 1s": 0.15, "O243 1s": 0.22}}, {"charge": "−1", "net_spin_moment_mu_B": 0, "Fermi levels at which our DFT code's HSE06 has it lowest of the charges that stayed at the defect, in eV over the valence edge of orthorhombic Hf₀.₅Zr₀.₅O₂ where that layer comes nearest, in a gap of 5.57 eV": [4.56, 5.57], "place": "0.1 Å into the amorphous SiO₂ from interface 1", "new_bonds_angstrom": {"Zr44–Cl262": 2.52, "Hf46–Cl262": 2.47, "Hf49–O250": 2.55, "O135–Si169": 1.68, "Si165–Si169": 2.34}, "broken_bonds_angstrom": {"Hf49–O205": 3.66, "Si165–O241": 2.78, "Si169–O242": 3.18}, "atoms_with_a_hole": [{"atom": "Cl262", "which": "added", "place": "0.1 Å into the amorphous SiO₂ from interface 1", "bonds_angstrom": {"Hf46": 2.468, "Zr44": 2.522}, "bond_angles_degrees": [103], "iao_charge": -0.26, "Cl 2p₃/₂ binding energy from the valence edge of orthorhombic Hf₀.₅Zr₀.₅O₂, eV": {"HSE06": 195.29, "r²SCAN": 195.98, "PBEsol": 196.33}}, {"atom": "Si169", "which": "3.3 Å from the defect's centre", "place": "1.2 Å into the amorphous SiO₂ from interface 1", "bonds_angstrom": {"O254": 1.597, "O214": 1.656, "O135": 1.679, "Si165": 2.34}, "iao_charge": 1.34, "Si 2p shift, eV": {"HSE06": -1.12, "r²SCAN": -1.19, "PBEsol": -1.09}, "parts_of_PBEsol's_shift_eV": {"initial_state": -0.21, "final_state": -0.88}, "change_eV": {"HSE06": -1.03, "r²SCAN": -1.04, "PBEsol": -0.91}, "parts_of_PBEsol's_change_eV": {"initial_state": -0.54, "final_state": -0.37}}, {"atom": "Zr44", "which": "bonded to the added Cl", "place": "1.5 Å into the orthorhombic Hf₀.₅Zr₀.₅O₂ from interface 1", "bonds_angstrom": {"O250": 2.083, "O97": 2.095, "O103": 2.125, "O126": 2.141, "O242": 2.182, "O119": 2.228, "Cl262": 2.522}, "iao_charge": 1.57, "Zr 3d shift, eV": {"HSE06": -0.01, "r²SCAN": -0.01, "PBEsol": -0.03}, "parts_of_PBEsol's_shift_eV": {"initial_state": -0.05, "final_state": 0.02}, "change_eV": {"HSE06": -0.33, "r²SCAN": -0.31, "PBEsol": -0.3}, "parts_of_PBEsol's_change_eV": {"initial_state": -0.23, "final_state": -0.07}}, {"atom": "O242", "which": "2.9 Å from the defect's centre", "place": "0.1 Å into the orthorhombic Hf₀.₅Zr₀.₅O₂ from interface 1", "bonds_angstrom": {"Si154": 1.643, "Zr44": 2.182, "Hf50": 2.269}, "bond_angles_degrees": [104, 126, 128], "iao_charge": -0.88, "O 1s shift, eV": {"HSE06": 0.36, "r²SCAN": 0.39, "PBEsol": 0.36}, "parts_of_PBEsol's_shift_eV": {"initial_state": -0.25, "final_state": 0.61}, "change_eV": {"HSE06": -2.2, "r²SCAN": -2.18, "PBEsol": -2.07}, "parts_of_PBEsol's_change_eV": {"initial_state": -1.68, "final_state": -0.39}}], "near_atoms_angstrom": {"Cl262": [0.0, 0.0, 0.0], "Hf46": [-1.72, -1.01, -1.46], "Zr44": [1.95, 0.37, -1.56], "O225": [-0.84, -2.49, -0.19], "O254": [0.01, 1.89, 1.92], "O214": [-0.68, 2.71, -0.55], "O242": [2.06, 2.07, -0.2], "O103": [0.39, -0.07, -2.94], "O235": [0.48, -0.6, 2.95], "O121": [-2.27, 0.79, -2.17], "O250": [3.2, -0.51, -0.14], "Si162": [-0.15, 0.87, 3.14], "Si169": [-0.69, 3.05, 1.07], "O126": [1.97, -1.72, -2.03], "O243": [-3.25, -1.57, -0.46], "O117": [-0.88, -2.32, -2.75], "O119": [1.36, 2.22, -2.64]}, "PBEsol's initial-state changes of the near atoms' lines, with no hole, eV": {"Hf46 4f": -0.37, "Zr44 3d": -0.23, "O225 1s": -0.36, "O254 1s": -0.57, "O214 1s": -0.38, "O242 1s": -1.68, "O103 1s": -0.23, "O235 1s": -0.3, "O121 1s": -0.38, "O250 1s": -0.14, "Si162 2p": -0.27, "Si169 2p": -0.54, "O126 1s": -0.34, "O243 1s": -0.17, "O117 1s": -0.13, "O119 1s": -0.02}}], "agreement_of_the_functionals_on_the_changes": {"margin": 0.1, "all methods": {"on_each_atom's_sign": {"agree": 8, "disagree": 0, "too_close_to_tell": 1}, "on_each_pair's_order": {"agree": 34, "disagree": 0, "too_close_to_tell": 2}}, "r²SCAN against HSE06": {"on_each_atom's_sign": {"agree": 8, "disagree": 0, "too_close_to_tell": 1}, "on_each_pair's_order": {"agree": 34, "disagree": 0, "too_close_to_tell": 2}, "mean_difference": -0.0156, "mean_absolute_difference_as_percent_of_the_mean_size": 3.2, "mean_absolute_difference_in_changes_between_atoms_as_percent_of_their_mean_size": 2.7}, "PBEsol against HSE06": {"on_each_atom's_sign": {"agree": 8, "disagree": 0, "too_close_to_tell": 1}, "on_each_pair's_order": {"agree": 35, "disagree": 0, "too_close_to_tell": 1}, "mean_difference": -0.0122, "mean_absolute_difference_as_percent_of_the_mean_size": 9.8, "mean_absolute_difference_in_changes_between_atoms_as_percent_of_their_mean_size": 8.7}}, "median minutes for one hole on 32 CPUs, with each functional starting from the last one's orbitals": {"PBEsol": 6.2, "r²SCAN": 6.5, "HSE06": 39.7}, "run_times": ["single points of the ground state in VASP, in PBEsol, then r²SCAN, then HSE06, 4 runs (261 atoms): 3,678 to 6,824 s each on 32 vCPUs (AMD EPYC, Intel Xeon).", "single points with a core hole in VASP, in PBEsol, then r²SCAN, then HSE06, 26 runs (261 atoms): 2,404 to 5,783 s each on 32 vCPUs (AMD EPYC, Intel Xeon).", "single points with a core hole in VASP, in PBEsol, then r²SCAN (261 atoms): 4,172 s on 32 vCPUs (AMD EPYC).", "single points with a core hole and no empty bands in VASP, from PBEsol's ground state, in PBEsol (261 atoms): 514 s on 32 vCPUs (Intel Xeon)."]}